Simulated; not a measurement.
{"material": "amorphous W₅₀Zr₅₀", "nominal_atomic_percent": {"W": 50.0, "Zr": 50.0}, "how_its_cells_were_made": "The learned potential PET-MAD-S 1.6 cooled 6 melts of about 100 atoms (starting temperature 2400 to 2700 K) at 19 to 22 K/ps, with its pressure corrected to DFT's, to 45% of their starting temperature, and then to 300 K in a few ps. VASP, in r²SCAN at one k-point, without spin, then relaxed each glass's atoms and volume at 0 K. So fast a quench leaves more disorder than a real glass has, and the composition may really crystallise or unmix.", "cell": "Number 4 of 6. One cell's values scatter about the glass's.", "atoms_in_the_cell": {"W": 50, "Zr": 50}, "structure": {"method": "A learned potential's quench, relaxed in r²SCAN by VASP.", "cubic_cell_side_angstrom": 12.531, "positions_angstrom": {"W": [[6.67, 8.11, 6.23], [8.46, 7.5, 4.34], [11.82, 4.3, 8.12], [9.68, 1.2, 10.84], [0.35, 7.3, 0.02], [1.0, 7.72, 4.12], [8.56, 0.06, 5.03], [10.75, 4.53, 2.5], [1.16, 3.34, 9.72], [7.17, 7.35, 9.04], [7.48, 6.3, 11.69], [5.34, 6.55, 0.71], [5.09, 1.16, 11.15], [6.05, 7.18, 3.33], [2.85, 4.2, 1.83], [1.48, 7.94, 9.76], [11.35, 8.3, 10.52], [10.41, 5.91, 0.11], [2.51, 10.73, 1.88], [8.48, 9.95, 5.96], [11.21, 3.46, 10.74], [2.27, 10.34, 9.36], [10.74, 9.16, 0.45], [0.63, 5.87, 2.33], [6.85, 5.12, 5.01], [10.23, 11.94, 0.33], [4.03, 1.38, 6.2], [8.17, 10.33, 0.61], [2.83, 12.08, 12.16], [11.97, 7.1, 8.1], [7.17, 4.7, 9.41], [7.65, 1.65, 0.11], [8.79, 8.59, 11.11], [1.73, 0.38, 4.23], [0.12, 5.73, 10.41], [9.53, 5.07, 4.66], [10.6, 11.48, 6.11], [8.09, 7.9, 1.4], [0.55, 8.99, 1.91], [4.53, 3.9, 6.04], [3.28, 2.48, 3.96], [0.14, 0.47, 6.13], [7.18, 2.11, 9.91], [0.02, 11.57, 1.66], [4.48, 11.07, 10.34], [5.0, 4.68, 3.21], [8.72, 3.84, 11.56], [5.73, 5.71, 7.49], [9.43, 3.13, 8.8], [10.23, 10.94, 10.48]], "Zr": [[5.73, 3.97, 11.98], [6.96, 9.97, 3.69], [4.33, 8.68, 8.2], [1.63, 8.43, 6.76], [3.61, 9.52, 4.45], [6.12, 1.79, 4.42], [2.68, 11.54, 6.76], [7.89, 5.07, 1.86], [0.05, 0.91, 11.63], [0.46, 10.4, 11.55], [0.35, 10.52, 4.48], [3.08, 8.86, 12.02], [4.37, 12.18, 3.49], [8.59, 2.66, 3.54], [11.75, 1.12, 8.67], [2.67, 5.69, 11.89], [2.33, 5.11, 4.6], [10.42, 2.34, 0.98], [0.37, 3.97, 0.37], [3.14, 7.19, 2.27], [8.79, 0.16, 8.04], [9.61, 8.92, 8.29], [11.01, 8.32, 5.67], [2.85, 2.63, 11.77], [9.98, 10.17, 3.16], [4.39, 3.28, 9.0], [5.13, 2.12, 1.57], [0.3, 3.06, 3.76], [4.24, 6.87, 5.48], [12.28, 10.37, 8.24], [2.34, 5.63, 8.02], [10.45, 2.5, 6.11], [1.85, 1.29, 1.67], [5.87, 11.33, 6.09], [7.89, 0.0, 2.35], [11.06, 0.55, 3.57], [5.48, 0.4, 8.41], [7.49, 11.84, 10.83], [6.98, 10.09, 8.65], [7.17, 2.88, 7.0], [4.77, 6.3, 10.17], [6.07, 8.86, 11.39], [1.57, 2.82, 6.75], [5.19, 9.3, 1.69], [5.49, 11.72, 0.57], [10.72, 7.26, 2.7], [2.34, 0.7, 9.3], [8.95, 5.83, 7.08], [12.18, 5.56, 5.57], [9.8, 6.0, 9.81]]}}, "density": {"method": "The volume that VASP's r²SCAN gave after the learned potential's quench.", "known_error": "Against 31 measured amorphous metals it was 3% high on average, and its root-mean-square error in a change was 9%.", "g_per_cm3": 11.6}, "resistivity": {"method": "Calculated by the Kubo–Greenwood formula, in r²SCAN without spin, by our plane-wave PAW DFT code, at 500 eV on a shifted 3×3×3 mesh. The formula's delta function is broadened to a half-width of 0.1 eV at 1/e of its height. The conductivity is averaged over the axes. The structure is VASP's relaxed one, with no thermal motion, so the temperature enters only by the Fermi function. Spin–orbit coupling, localisation beyond the cell, and a real sample's impurities, voids and surfaces are left out.", "known_error": "It narrowly missed our bar on 93 measured amorphous metals with under 40% of Mn, Fe and Co. It was about 10% low on average, and the root-mean-square error of the logarithm was 26% (32% among films), against 53% for one constant. By a split made afterwards, the 71 that are based on transition metals give 21% against 28%, with 83% of clearly different pairs in the right order, where our bar is 85%. All ten that measure over 300 µΩ cm came out at 0.4 to 0.7 of that. Only one of the 93 held nitrogen, and none was a boride or phosphide of an early transition metal.", "cautions": ["Some of these results are doubtful; see the notes after them."], "at_300_k_microohm_cm": 155.0, "at_other_broadenings_microohm_cm": {"0.05 eV": 166.0, "0.2 eV": 149.0, "0.4 eV": 143.0}, "notes_on_the_results": {"cautions": ["In this cell, the program found no broadening at which the conductivity is level at 300 K.", "Among the checked alloys that were calculated at 100 to 200 µΩ cm, one constant did as well as this method (22%), so a small difference from another such alloy may not be real."]}}, "density_of_states": {"method": "Our sums over the same levels, in r²SCAN without spin, by our plane-wave PAW DFT code, each broadened by exp(−x²/s²) with s = 0.15 eV, and counting both spins.", "known_error": "It wasn't checked against measurements. A measured Sommerfeld coefficient is larger than the bare one, by the electrons' coupling to vibrations and spins.", "at_the_fermi_level_per_ev_and_atom": 0.88}, "run_times": ["r²SCAN ground state and Kubo–Greenwood sums in our DFT code (100 atoms): 367 s on 16 vCPUs (AMD EPYC)."]}